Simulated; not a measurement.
{"formula": "Ag2SeO4", "space_group": "Fddd", "property": "refractive index and optical absorption", "method": {"name": "r²SCAN by independent particles, moved to HSE06's gap, without excitons, local fields, phonons or spin–orbit coupling", "program": "dft", "known_error": "In our tests on 54 crystals with direct gaps over 1.2 eV, it missed the refractive index measured below the gap by 3% on average, while Abbe numbers were about a quarter too high, and absorption near the edge was often only half the measured."}, "notes": ["The onsets share the error of HSE06's gap. In our tests on 80 compounds of Cu or Ag, HSE06 missed the measured gap by 0.35 eV on average, and was usually too narrow.", "The remaining notes are on the crystal's structure and ground state.", "r²SCAN puts Cu's and Ag's filled d levels too high, so such a compound's gap is typically 0.8 to 1.5 eV too narrow, and can close."], "caution": "Some of these results are doubtful; see the notes after them.", "structure": {"origin_choice": 2, "cell": {"a": 5.818, "b": 11.062, "c": 12.825}, "sites": [["Ag", "16f", 0.125, 0.427, 0.125], ["Se", "8a", 0.125, 0.125, 0.125], ["O", "32h", 0.0347, 0.2856, 0.4492]], "relaxed_in": "r²SCAN", "starting_structure": "a calculated one from the Materials Project"}, "values": {"refractive_index_at_long_wavelengths": 1.93, "electronic_permittivity": 3.71, "refractive_index_at_589_nm": 1.99, "refractive_index_at_589_nm_by_polarisation": {"along a": 1.99, "along b": 1.97, "along c": 2.0}, "birefringence_at_long_wavelengths": 0.021, "birefringence_at_589_nm": 0.025, "abbe_number": null, "onset_of_direct_absorption_at_1_per_μm_eV": 2.78, "onset_above_band_gap_eV": 0.59, "onset_of_direct_absorption_at_10_per_μm_eV": 4.41, "direct_absorption_at_589_nm_per_μm": 0, "efficiency_of_an_ideal_solar_cell_0.5_μm_thick_by_direct_absorption_percent": 6.8}, "ground_state": {"method": "r²SCAN", "program": "dft", "energy_above_hull_meV_per_atom": 0, "magnetic_order": "none"}, "notes_on_the_results": {"notes": ["Every transition is moved up by 1.30 eV, which makes the least direct gap 2.41 eV, as in HSE06. The band gap in HSE06 is 2.19 eV, and without phonons nothing is absorbed between the two.", "The transition across r²SCAN's least direct gap, at Γ, is forbidden or nearly so: its Kane energy 2|p|²/m is under 0.01 eV. The first transition at that point whose mean Kane energy is 1 eV or more lies 2.79 eV higher.", "Direct absorption that is under 1 per μm, but can still matter in a thick piece, begins at the least direct gap of 2.41 eV.", "Some polarisation reaches 1 per μm at 2.75 eV, and at 2.84 eV all of them do, a spread of 0.09 eV. By axis, it is first reached at 2.75 eV along a, 2.84 eV along b and 2.76 eV along c.", "The mean index rises by 0.0680 from 656 to 486 nm, for an Abbe number of 14.5, which doesn't count, since the crystal absorbs at or near those wavelengths.", "Sunlight (AM1.5G) offers 10.8 mA/cm² above the band gap of 2.19 eV, of which a film 500 nm thick on a mirror, with no reflection at its front, absorbs 4.0 by direct transitions. With only the radiative loss of a perfect absorber with that gap, a film's efficiency would be 6.8%. That is as uncertain as the absorption near the edge.", "The shift exceeds the gap that it corrects, so the strength of the absorption near the edge is uncertain.", "The remaining notes are on the crystal's structure and ground state.", "The crystal's relaxation began in space group P-1 with 14 atoms in the primitive cell, and ended within 0.03 Å of the higher symmetry of space group Fddd."]}, "run_times": {"this_property": ["HSE06 single point with band energies (14 atoms, 80 k-points, bands at 8 k-points): 36 s on 16 vCPUs (AMD EPYC).", "r²SCAN single point with independent-particle optics (14 atoms, 180 k-points, 122 bands, k·p interpolation between the k-points): 35 s on 16 vCPUs (AMD EPYC).", "r²SCAN single point with independent-particle optics (14 atoms, 180 k-points, 1 k-point for the optics, 19 empty bands): 17 s on 16 vCPUs (AMD EPYC).", "Together these used 23 vCPU-minutes."]}}